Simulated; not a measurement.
{"material": "Tl(0001) on NiGe(210) (MnP structure)", "family": "metal films on silicides and a germanide", "design": {"metal": "Tl(0001)", "substrate": "NiGe(210)"}, "interface": "Tl(0001) on NiGe(210) (MnP structure)", "metal_structure": "hcp", "model": "A clean film on a clean face, at 0 K. It is strained to a common cell with at least six of its atoms to a layer, and never to a smaller one or a multiple of that, even where the two lattices match, so it usually meets the face at many different sites. The work of adhesion is the work to part them, or twice the metal's surface energy if that is less. The contact angle follows from it by the Young–Dupré equation.", "method": "r²SCAN+rVV10 with PAW at 450 eV, in the DFT code. The learned potential PET-MAD searched for the face's reconstruction and the film's placing, and DFT relaxed the lowest that it found, with the ceramic's lower half held and the film's outer layers rigid. There is no dipole correction. Each material's crystal and surface energy, and an insulator's band edges, were calculated once beforehand, and aren't among this design's timed runs.", "check_against_measurements": {"summary": "No measurement of wetting was found for these crystals, so the values are unchecked. On insulating oxides and halides, the same method's changes were 0.73 J/m² off, against 0.84 for predicting none.", "properties": {}}, "caution": "Some of these results are doubtful; see the notes after them.", "work_of_adhesion_J_per_m2": 0.94, "work_to_part_J_per_m2": 1.45, "work_to_part_before_sides_relax_J_per_m2": 1.8, "work_to_part_by_PET_MAD_J_per_m2": 1.11, "given_back_as_sides_relax_J_per_m2": {"film": 0.28, "ceramic": 0.07}, "contact_angle_degrees": 0, "metal_surface_energy_J_per_m2": 0.47, "ceramic_surface_energy_mean_of_both_faces_J_per_m2": 1.72, "first_layer_above_highest_ceramic_atom_angstrom": 1.92, "first_layer_to_nearest_ceramic_atom": {"Tl–Ge": {"least_angstrom": 3.0, "mean_angstrom": 3.21, "film_atoms": 10, "film_atoms_near_the_least": 8, "near_means_within_angstrom": 0.35}, "Tl–Ni": {"least_angstrom": 2.71, "mean_angstrom": 3.05, "film_atoms": 10, "film_atoms_near_the_least": 8, "near_means_within_angstrom": 0.35}}, "in_the_top_angstrom_of_a_cell_of_the_bare_face": "2 Ge and 2 Ni", "area_angstrom2": 100.3, "film_principal_strains": [-0.0055, -0.0432], "angle_as_laid_between_film_shortest_in_plane_bond_and_face_shortest_repeat_degrees": 31.0, "k_mesh": [5, 2, 1], "crystals": ["NiGe is indexed in Pnma, with a = 5.301 Å, b = 3.433 Å, c = 5.782 Å, as DFT relaxed it. It started from the Crystallography Open Database's entry 9008935, which PET-MAD relaxed first."], "structure_relaxed_by_PET_MAD": {"cell_angstrom": [[0.0, 5.782, 0.0], [-17.349, 0.0, 0.0], [0.0, 0.0, 29.727]], "elements": ["Ge", "Ge", "Ge", "Ge", "Ni", "Ni", "Ni", "Ni", "Ni", "Ni", "Ni", "Ni", "Ge", "Ge", "Ge", "Ge", "Ge", "Ge", "Ge", "Ge", "Ni", "Ni", "Ni", "Ni", "Ni", "Ni", "Ni", "Ni", "Ge", "Ge", "Ge", "Ge", "Ge", "Ge", "Ge", "Ge", "Ni", "Ni", "Ni", "Ni", "Ni", "Ni", "Ni", "Ni", "Ge", "Ge", "Ge", "Ge", "Ge", "Ge", "Ge", "Ge", "Ni", "Ni", "Ni", "Ni", "Ni", "Ni", "Ni", "Ni", "Ge", "Ge", "Ge", "Ge", "Tl", "Tl", "Tl", "Tl", "Tl", "Tl", "Tl", "Tl", "Tl", "Tl", "Tl", "Tl", "Tl", "Tl", "Tl", "Tl", "Tl", "Tl", "Tl", "Tl", "Tl", "Tl", "Tl", "Tl", "Tl", "Tl", "Tl", "Tl", "Tl", "Tl", "Tl", "Tl", "Tl", "Tl", "Tl", "Tl", "Tl", "Tl", "Tl", "Tl"], "positions_angstrom": [[-2.735, 2.131, 5.501], [-11.41, 2.131, 5.501], [-7.071, 0.762, 5.5], [-15.746, 0.762, 5.5], [-4.778, 1.052, 5.89], [-13.452, 1.052, 5.89], [-0.441, 1.838, 5.889], [-9.115, 1.838, 5.889], [-6.066, 4.835, 6.836], [-14.74, 4.835, 6.836], [-1.729, 3.838, 6.836], [-10.403, 3.838, 6.836], [-8.047, 3.65, 6.747], [-16.721, 3.65, 6.747], [-3.71, 5.022, 6.747], [-12.384, 5.022, 6.747], [-5.585, 2.498, 7.448], [-14.259, 2.498, 7.448], [-1.247, 0.392, 7.448], [-9.921, 0.392, 7.448], [-7.528, 1.122, 7.849], [-16.203, 1.122, 7.849], [-3.192, 1.768, 7.849], [-11.866, 1.768, 7.849], [-0.14, 4.674, 8.862], [-8.815, 4.674, 8.862], [-4.478, 3.999, 8.862], [-13.152, 3.999, 8.862], [-2.131, 3.388, 9.092], [-10.806, 3.388, 9.092], [-6.468, 5.285, 9.092], [-15.143, 5.285, 9.092], [-8.19, 2.454, 9.609], [-16.864, 2.46, 9.592], [-3.854, 0.437, 9.607], [-12.521, 0.43, 9.599], [-1.492, 1.124, 9.783], [-10.161, 1.12, 9.79], [-5.834, 1.766, 9.789], [-14.491, 1.78, 9.779], [-2.834, 4.632, 10.948], [-11.493, 4.633, 10.934], [-7.159, 4.041, 10.941], [-15.848, 4.037, 10.942], [-4.82, 3.309, 11.199], [-13.486, 3.31, 11.225], [-0.49, 5.364, 11.202], [-9.149, 5.365, 11.224], [-2.258, 2.268, 11.811], [-10.948, 2.256, 11.824], [-6.61, 0.642, 11.841], [-15.273, 0.599, 11.741], [-4.257, 1.042, 11.913], [-12.927, 1.008, 11.906], [-8.601, 1.868, 11.924], [-17.26, 1.862, 11.889], [-5.53, 4.699, 12.94], [-14.264, 4.681, 12.963], [-1.21, 3.996, 12.942], [-9.899, 3.977, 12.964], [-7.596, 3.518, 13.245], [-16.265, 3.48, 13.251], [-3.212, 5.233, 13.254], [-11.972, 5.1, 13.231], [-13.597, 7.824, 14.376], [-14.435, 4.927, 15.689], [-18.6, 9.138, 15.573], [-17.226, 6.306, 14.357], [-21.853, 8.358, 14.379], [-20.156, 6.236, 16.057], [-24.903, 8.432, 16.101], [-23.393, 5.565, 15.475], [-28.169, 8.996, 15.536], [-26.61, 6.235, 14.433], [-14.547, 4.851, 18.832], [-12.905, 7.796, 18.321], [-17.823, 4.982, 18.555], [-16.157, 7.746, 17.442], [-21.472, 4.793, 18.616], [-19.496, 7.884, 18.75], [-25.01, 4.984, 18.538], [-23.013, 7.725, 18.64], [-28.482, 4.974, 18.421], [-26.788, 7.815, 18.714], [-14.471, 8.624, 21.468], [-12.736, 5.733, 21.468], [-17.941, 8.624, 21.468], [-16.206, 5.733, 21.468], [-21.411, 8.624, 21.468], [-19.676, 5.733, 21.468], [-24.88, 8.624, 21.468], [-23.146, 5.733, 21.468], [-28.35, 8.624, 21.468], [-26.615, 5.733, 21.468], [-14.471, 4.769, 24.227], [-12.736, 7.66, 24.227], [-17.941, 4.769, 24.227], [-16.206, 7.66, 24.227], [-21.41, 4.769, 24.227], [-19.676, 7.66, 24.227], [-24.88, 4.769, 24.227], [-23.145, 7.66, 24.227], [-28.35, 4.769, 24.227], [-26.615, 7.66, 24.227]]}, "structure_relaxed_by_DFT": {"cell_angstrom": [[0.0, 5.782, 0.0], [-17.349, 0.0, 0.0], [0.0, 0.0, 29.727]], "elements": ["Ge", "Ge", "Ge", "Ge", "Ni", "Ni", "Ni", "Ni", "Ni", "Ni", "Ni", "Ni", "Ge", "Ge", "Ge", "Ge", "Ge", "Ge", "Ge", "Ge", "Ni", "Ni", "Ni", "Ni", "Ni", "Ni", "Ni", "Ni", "Ge", "Ge", "Ge", "Ge", "Ge", "Ge", "Ge", "Ge", "Ni", "Ni", "Ni", "Ni", "Ni", "Ni", "Ni", "Ni", "Ge", "Ge", "Ge", "Ge", "Ge", "Ge", "Ge", "Ge", "Ni", "Ni", "Ni", "Ni", "Ni", "Ni", "Ni", "Ni", "Ge", "Ge", "Ge", "Ge", "Tl", "Tl", "Tl", "Tl", "Tl", "Tl", "Tl", "Tl", "Tl", "Tl", "Tl", "Tl", "Tl", "Tl", "Tl", "Tl", "Tl", "Tl", "Tl", "Tl", "Tl", "Tl", "Tl", "Tl", "Tl", "Tl", "Tl", "Tl", "Tl", "Tl", "Tl", "Tl", "Tl", "Tl", "Tl", "Tl", "Tl", "Tl", "Tl", "Tl"], "positions_angstrom": [[-2.735, 2.131, 5.501], [-11.41, 2.131, 5.501], [-7.071, 0.762, 5.5], [-15.746, 0.762, 5.5], [-4.778, 1.052, 5.89], [-13.452, 1.052, 5.89], [-0.441, 1.838, 5.889], [-9.115, 1.838, 5.889], [-6.066, 4.835, 6.836], [-14.74, 4.835, 6.836], [-1.729, 3.838, 6.836], [-10.403, 3.838, 6.836], [-8.047, 3.65, 6.747], [-16.721, 3.65, 6.747], [-3.71, 5.022, 6.747], [-12.384, 5.022, 6.747], [-5.585, 2.498, 7.448], [-14.259, 2.498, 7.448], [-1.247, 0.392, 7.448], [-9.921, 0.392, 7.448], [-7.528, 1.122, 7.849], [-16.203, 1.122, 7.849], [-3.192, 1.768, 7.849], [-11.866, 1.768, 7.849], [-0.14, 4.674, 8.862], [-8.815, 4.674, 8.862], [-4.478, 3.999, 8.862], [-13.152, 3.999, 8.862], [-2.131, 3.388, 9.092], [-10.806, 3.388, 9.092], [-6.468, 5.285, 9.092], [-15.143, 5.285, 9.092], [-8.214, 2.451, 9.59], [-16.883, 2.461, 9.576], [-3.878, 0.442, 9.593], [-12.545, 0.428, 9.578], [-1.499, 1.108, 9.785], [-10.176, 1.104, 9.794], [-5.841, 1.783, 9.795], [-14.504, 1.793, 9.784], [-2.836, 4.649, 10.918], [-11.491, 4.647, 10.912], [-7.16, 4.021, 10.914], [-15.848, 4.026, 10.92], [-4.808, 3.311, 11.21], [-13.474, 3.304, 11.241], [-0.48, 5.368, 11.221], [-9.134, 5.362, 11.224], [-2.281, 2.263, 11.802], [-10.97, 2.268, 11.809], [-6.636, 0.635, 11.83], [-15.29, 0.589, 11.738], [-4.273, 1.021, 11.91], [-12.934, 0.995, 11.882], [-8.613, 1.884, 11.902], [-17.268, 1.874, 11.87], [-5.57, 4.692, 12.932], [-14.288, 4.668, 12.948], [-1.242, 3.989, 12.919], [-9.931, 3.987, 12.951], [-7.636, 3.556, 13.243], [-16.297, 3.499, 13.247], [-3.25, 5.18, 13.252], [-11.998, 5.093, 13.22], [-13.556, 7.868, 14.337], [-14.35, 4.997, 15.65], [-18.598, 9.194, 15.564], [-17.245, 6.334, 14.336], [-21.887, 8.308, 14.328], [-20.152, 6.271, 16.051], [-24.914, 8.384, 16.091], [-23.364, 5.51, 15.505], [-28.149, 9.114, 15.592], [-26.592, 6.313, 14.312], [-14.575, 4.783, 18.733], [-12.909, 7.715, 18.302], [-17.849, 4.991, 18.454], [-16.136, 7.713, 17.317], [-21.486, 4.793, 18.551], [-19.474, 7.895, 18.687], [-25.019, 4.975, 18.437], [-22.992, 7.714, 18.568], [-28.512, 4.905, 18.503], [-26.814, 7.756, 18.616], [-14.47, 8.641, 21.351], [-12.735, 5.75, 21.351], [-17.94, 8.641, 21.351], [-16.205, 5.75, 21.351], [-21.41, 8.641, 21.351], [-19.675, 5.75, 21.351], [-24.879, 8.641, 21.351], [-23.144, 5.75, 21.351], [-28.349, 8.641, 21.351], [-26.614, 5.75, 21.351], [-14.47, 4.786, 24.109], [-12.735, 7.677, 24.109], [-17.94, 4.786, 24.109], [-16.205, 7.677, 24.109], [-21.409, 4.786, 24.109], [-19.675, 7.677, 24.109], [-24.879, 4.786, 24.109], [-23.144, 7.677, 24.109], [-28.349, 4.786, 24.109], [-26.614, 7.677, 24.109]]}, "work_of_adhesion_is_capped": "The calculated work to part is larger than the metal's own work of cohesion, so the work of adhesion is the latter. The work to part is the interface's, and a margin of under about 0.1 J/m² doesn't settle which would break first.", "notes_on_the_results": {"warnings": ["The first layer's atoms have moved sideways against one another by 0.8 Å in rms, so that layer has turned or rearranged under the rest of the film, and the results are for that structure. In PET-MAD this placing takes 1.11 J/m² to part, against a median of 1.08 for all 16.", "The first layer has been pulled out of shape. For 2 of its 10 Tl, the nearest atom of the film's other layers is 4.42 to 4.55 Å away, against 3.36 Å as it was laid. Parting the film just behind that layer wasn't calculated.", "In every placing that PET-MAD tried, some atom left its layer, so this interface is not abrupt."]}, "run_times": ["search of a film's placings with PET-MAD (104 atoms): 100 s on 16 vCPUs (AMD EPYC).", "r²SCAN+rVV10 relaxation of a slab, 6 runs (40 to 104 atoms): 85 to 583 s each on 16 vCPUs (AMD EPYC)."]}